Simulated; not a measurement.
{"formula": "Pb3VBr8", "space_group": "R-3m", "property": "magnetocrystalline anisotropy and orbital moments", "method": {"name": "r²SCAN with spin–orbit coupling, in the projected form, by second variation", "program": "dft", "known_error": "On insulators with first-row d³ or high-spin d⁵ ions in our tests, it missed the measured anisotropy by up to 0.35 meV per magnetic atom. On eight of those in the DFT code, second variation missed by up to 0.13 meV, which was half of that crystal's measured value, and gave the wrong sign for one with a tiny anisotropy. r²SCAN has no unique form for spins that can tilt. On 60 random magnets with small cells, in the DFT code but with older PAW data and coarser k-meshes, the spin–orbit part in its multicollinear form, which we trust less, differed from the projected form's by a median of 21%, and had the other sign for 6. In the projected form, second variation came within 10% of self-consistent runs for 56 of the 58 of those that had both."}, "notes": ["These values belong to the calculated collinear order, which may well not be the real one, and another order would have others.", "Spin–orbit coupling is added to the collinear state by second variation. In r²SCAN the spin moments within atomic spheres are V ±2.61 μB. This calculation leaves out the U, so its moments and gap differ from the ground state's. Without spin–orbit coupling, and on a rough k-mesh, the gap is about 1.8 eV.", "With so heavy an element, second variation can be a third off a self-consistent result.", "The anisotropy is for 0 K, and includes the dipolar energy. We haven't tested the orbital moments against measurements.", "The remaining notes are on the crystal's structure and ground state.", "In our tests on five chlorides and bromides, the gap in r²SCAN with a U was up to 1.5 eV too narrow.", "With spin–orbit coupling a gap in r²SCAN+U+rVV10 is usually too narrow, so it needn't be nearer the real one than the gap without.", "r²SCAN+U+rVV10 can choose the wrong magnetic order, or give one to a crystal that really has none."], "caution": "The crystal's structure or ground state is in some doubt; see the notes after the results.", "structure": {"cell": {"a": 8.537, "c": 18.977}, "sites": [["Pb", "9d", 0.5, 0, 0.5], ["V", "3b", 0, 0, 0.5], ["Br", "6c", 0, 0, 0.2569], ["Br", "18h", 0.1487, 0.8513, 0.5826]], "relaxed_in": "r²SCAN+U+rVV10 (U = 1 eV on V)", "starting_structure": "a calculated one from the Alexandria database"}, "values": {"anisotropy_constant_MJ_per_m3": 0.023, "anisotropy_energy_meV_per_magnetic_atom": 0.056, "easy_axis": "[0.42 −0.42 1]", "hard_axis": "[110]", "direction_is_clear_of_the_known_error": false, "orbital_moments_μB": {"spins along [0.42 −0.42 1]": {"V": -0.018}, "spins along [4 −4 −1]": {"V": -0.017}}}, "ground_state": {"method": "r²SCAN+U+rVV10", "program": "dft", "energy_above_hull_meV_per_atom": 54, "magnetic_order": "antiferromagnetic", "kind_of_order_is_decided_in_this_method": false}, "notes_on_the_results": {"notes": ["In the calculated order, spins are opposed in 2/3 of the V–V pairs at 8.02 Å and in 2/3 at 8.54 Å. The real crystal's pattern can be another.", "The easiest direction comes out as [0.42 −0.42 1]. Spins along [4 −4 −1] cost 0.056 meV per magnetic atom more, and along [110], the hardest, 0.078. The barrier between the first two is K = 0.0226 MJ/m³. In our tests on insulators semilocal functionals have missed by as much as this K, so which direction is easiest is in some doubt. The order has less symmetry than the crystal, and this is for the domain whose spins are reversed by the shortest step along [211] and kept by that along [1 −1 −1].", "In meV per magnetic atom, the energy along [4 −4 −1] less that along [0.42 −0.42 1] is made of +0.058 from spin–orbit coupling in second variation and −0.002 from the dipolar fields between the atoms (without a sample's shape). Half the change in each element's spin–orbit energy is Pb +0.021, V +0.021, Br +0.022. That splits what two elements cause together equally between them, and would add up to the first part if second order were exact.", "Orbital moments are means over a site's atoms, projected on orthogonalised (Löwdin) atomic orbitals, in second variation, and positive where parallel to the atom's spin.", "The dipolar part is summed over the spin density of the run without spin–orbit coupling. It leaves out each atom's field on itself, taking an atom to be all the points that lie nearest to it.", "In its projected form, r²SCAN sees the spin density only along the direction that is being tested, so a tilt of the spins away from that direction has no exchange field.", "The finest k-mesh has 96 points, with a smearing of 0.05 eV. The directions are compared by their free energies at that smearing. The PAW data and the cutoff, of 429 eV, are the defaults of the DFT code.", "The remaining notes are on the crystal's structure and ground state.", "The magnetic order is undecided, since the lowest states are too close to rank with confidence. The spins lie 8.0 Å or more apart and hardly couple, so they would be paramagnetic at all but the lowest temperatures.", "The gap depends on the order: in r²SCAN+U+rVV10 and on the same k-points, another state, with a net moment of 3.0 μB per formula unit, has a gap that is 0.06 eV narrower."]}, "run_times": {"this_property": ["r²SCAN single point (24 atoms, 12 k-points, spin-polarised): 13 s on 8 vCPUs (Intel Xeon).", "NumPy and SciPy, dipolar sum over the spin density: 15 s on 8 vCPUs (Intel Xeon).", "r²SCAN single point with force-theorem magnetic anisotropy, continued from the converged state, 2 runs (24 atoms, 12 k-points, spin-polarised): 55 s and 2.3 min (96-point k-mesh for the non-self-consistent bands) on 8 vCPUs (Intel Xeon).", "Together these used 29 vCPU-minutes."]}}